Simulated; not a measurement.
{"series": "Mo(CH2CHCH2)Cp(CO)2* + O* → Mo(CH2CHCH)Cp(CO)2* + OH* (Cp is cyclopentadienyl, C5H5) on Mo(110)", "what_changes": "the layer that covers the face", "about": "These values are gathered from the members' own records, and the series may have further members that aren't given here. A pair of members is compared in the methods that have both. The methods disagree on it if two put it in opposite orders, each by more than any stated margin, and it's otherwise too close to tell if one is within that margin. Signs are counted likewise. A percentage is null where the mean size is within the margin. Agreement between methods doesn't show that they're right.", "quantities": [{"quantity": "the top above the reactants, in eV", "methods_and_checks": ["Plane-wave PAW DFT. rev-vdW-DF2 made the structures and vibrations, from starts that learned potentials proposed, and r²SCAN+rVV10, optB88-vdW and RPBE are single points on those structures. optB88-vdW is close kin to rev-vdW-DF2, so their agreement shows little. RPBE has no dispersion, so it binds large fragments too weakly, to the slab and to each other. A star marks what is adsorbed. Energies are electronic, with no zero-point energy unless they say so. PET-MAD ran with D3 dispersion. A covered cell keeps its whole layer, and no barrier to getting through that is counted. Against 15 barriers of small molecules on Ru, Rh, Ir and NiAl, derived from measurements (three are those of functionals that match molecular beams, one of them RPBE), the mean absolute error was 0.41 eV (46% of the mean size) in rev-vdW-DF2, 0.50 (55%) in r²SCAN+rVV10, 0.35 (39%) in optB88-vdW and 0.16 (18%) in RPBE. On average rev-vdW-DF2 put the 7 from the gas 0.56 eV (77%) too low, the 5 splittings on the surface 0.29 eV (31%) too low and the 3 recombinations 0.28 eV (22%) too high. In rev-vdW-DF2, 29 differences between them of over 0.2 eV (0.87 on average) were 58% off, and 86% had the right sign. So rev-vdW-DF2 missed our pass mark (0.2 eV and 25%, with differences under 50% off and 85% right in sign). RPBE met it. Trends between faces are barely tested. No measured case had a halogen, a precursor or a large ligand, or was on Mo or a silicide. That check is of clean faces. Among spectators only two values were checked, water's binding among O on Ru and CO's barrier to burning among O on Rh (with 0.44 of a layer, against the measured 0.5), and the mean absolute error was 0.18 eV (20% of the mean size) in rev-vdW-DF2, 0.33 (37%) in r²SCAN+rVV10, 0.18 (21%) in optB88-vdW and 0.27 (30%) in RPBE. These are too few for a pass."], "members": [{"member": "none", "rev-vdW-DF2": 1.67, "r²SCAN+rVV10": 1.84, "optB88-vdW": 1.69, "RPBE": 1.78}, {"member": "O*, 8 in the cell, or 4.6 a nm²", "note": "Its own record lists doubts.", "rev-vdW-DF2": 1.56, "r²SCAN+rVV10": 1.63, "optB88-vdW": 1.65, "RPBE": 1.65}, {"member": "O*, 16 in the cell, or 9.1 a nm²", "note": "Its own record lists doubts. ", "rev-vdW-DF2": 1.62, "r²SCAN+rVV10": 1.7, "optB88-vdW": 1.62, "RPBE": 1.85}], "agreement": {"margin": 0.05, "all methods but RPBE": {"on_each_member's_sign": {"agree": 3, "disagree": 0}, "on_each_pair's_order": {"agree": 0, "disagree": 0, "too_close_to_tell": 3}}, "all methods": {"on_each_member's_sign": {"agree": 3, "disagree": 0}, "on_each_pair's_order": {"agree": 0, "disagree": 1, "too_close_to_tell": 2}}, "r²SCAN+rVV10 against rev-vdW-DF2": {"on_each_member's_sign": {"agree": 3, "disagree": 0}, "on_each_pair's_order": {"agree": 2, "disagree": 0, "too_close_to_tell": 1}, "mean_difference": 0.107, "mean_absolute_difference_as_percent_of_the_mean_size": 6.6, "mean_absolute_difference_in_changes_between_members_as_percent_of_their_mean_size": 90.9}, "optB88-vdW against rev-vdW-DF2": {"on_each_member's_sign": {"agree": 3, "disagree": 0}, "on_each_pair's_order": {"agree": 0, "disagree": 0, "too_close_to_tell": 3}, "mean_difference": 0.0367, "mean_absolute_difference_as_percent_of_the_mean_size": 2.3, "mean_absolute_difference_in_changes_between_members_as_percent_of_their_mean_size": 81.8}, "RPBE against rev-vdW-DF2": {"on_each_member's_sign": {"agree": 3, "disagree": 0}, "on_each_pair's_order": {"agree": 2, "disagree": 0, "too_close_to_tell": 1}, "mean_difference": 0.143, "mean_absolute_difference_as_percent_of_the_mean_size": 8.9, "mean_absolute_difference_in_changes_between_members_as_percent_of_their_mean_size": 127.3}}}]}